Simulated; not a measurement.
{"formula": "KMg2ReN4", "space_group": "Pmn2_1", "property": "orbital make-up of the electronic states", "method": {"name": "r²SCAN, with Löwdin's projections of the states", "program": "our DFT code", "known_error": "In our tests on 61 crystals, our DFT code and VASP agreed within 0.05 eV on a centre and 1 point on a share nine times in ten, but another choice of orbitals often changes a share by 10 to 60% of itself, and typically moves a centre by 0.1 eV, or by 0.3 for an early metal's d and 0.7 for a metal's p."}, "notes": ["Our DFT code projects the states on free atoms' orbitals, made orthogonal by Löwdin's method, and our own script averages over energy, so counts and shares are approximate.", "A shell's centre is the mean energy of the middle 80% of its filled states, over all its element's atoms, and its marks are the means around their 10% and 90% points. Its count includes its share of the bonds, so a formally empty shell has one too.", "What a shell has below the lowest energy that is counted, as in the 2s bands of N, O and F, is left out, so its count can be short.", "Energies are from the valence-band top, and states are counted down to −12 eV, or −17 for K 3p. A shell may have gaps between its marks, so its centre is a mean and needn't be a level. Weight in a distant band can pull a mark far out, and the centre too.", "The shares of the highest filled and the lowest empty state are means over any states that are degenerate with them. Those within 0.3 eV can differ, since a flatter band nearby can outweigh that state.", "The rest of the states lies in shells that aren't named, such as most elements' outer s, or in no orbital, as between the atoms. Most metals' empty p shells aren't projected on, so their neighbours' counts and shares take in part of that weight.", "These states are calculated without spin–orbit coupling, which would split Re 5d.", "The remaining notes are on the crystal's structure and ground state.", "The gap in r²SCAN is typically 20 to 30% too narrow, by our tests."], "structure": {"cell": {"a": 7.554, "b": 5.6, "c": 5.539}, "sites": [["K", "2a", 0, 0.192, 0], ["Mg", "4b", 0.2457, 0.3236, 0.4916], ["Re", "2a", 0, 0.7972, 0.4852], ["N", "2a", 0, 0.1231, 0.5186], ["N", "2a", 0, 0.7284, 0.164], ["N", "4b", 0.1904, 0.6632, 0.6266]], "relaxed_in": "r²SCAN", "starting_structure": "a calculated one from the Alexandria database"}, "values": {"filled_shells": {"K 3p": {"electrons_per_atom": 6.0, "centre_eV": -12.2, "lower_mark_eV": -13.2, "upper_mark_eV": -12.0}, "Re 5d": {"electrons_per_atom": 4.2, "centre_eV": -4.19, "lower_mark_eV": -4.9, "upper_mark_eV": -3.3}, "N 2p": {"electrons_per_atom": 4.4, "centre_eV": -2.17, "lower_mark_eV": -4.5, "upper_mark_eV": -0.3}}, "shares_within_0.3_eV_of_the_valence_band_top_percent": {"N 2p": 95, "Re 5d": 1, "the rest": 4}, "shares_within_0.3_eV_of_the_conduction_band_bottom_percent": {"Re 5d": 47, "N 2p": 32, "the rest": 20}, "shares_of_the_highest_filled_state_percent": {"N 2p": 96, "the rest": 4}, "shares_of_the_lowest_empty_state_percent": {"Re 5d": 49, "N 2p": 28, "the rest": 23}}, "ground_state": {"method": "r²SCAN", "program": "our DFT code", "energy_above_hull_meV_per_atom": 0, "magnetic_order": "none"}, "notes_on_the_results": {"notes": ["The highest energy at which K 3p holds most of the states is −11.89 eV, and the next band begins 6.80 eV above that."]}, "run_times": {"this_property": ["Our DFT code, r²SCAN single point with density of states (16 atoms, 100 k-points, 800-point k-mesh for the density of states): 38 s on 16 vCPUs (Intel Xeon)."]}}